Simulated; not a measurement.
{"formula": "Rb2Ba3Br8", "space_group": "C2/m", "property": "orbital make-up of the electronic states", "method": {"name": "r²SCAN+rVV10, with Löwdin's projections of the states", "program": "our DFT code", "known_error": "In our tests on 61 crystals, our DFT code and VASP agreed within 0.05 eV on a centre and 1 point on a share nine times in ten, but another choice of orbitals often changes a share by 10 to 60% of itself, and typically moves a centre by 0.1 eV, or by 0.3 for an early metal's d and 0.7 for a metal's p."}, "notes": ["Our DFT code projects the states on free atoms' orbitals, made orthogonal by Löwdin's method, and our own script averages over energy, so counts and shares are approximate.", "A shell's centre is the mean energy of the middle 80% of its filled states, over all its element's atoms, and its marks are the means around their 10% and 90% points. Its count includes its share of the bonds, so a formally empty shell has one too.", "Energies are from the valence-band top, and states are counted down to −17 eV. A shell may have gaps between its marks, so its centre is a mean and needn't be a level. Weight in a distant band can pull a mark far out, and the centre too.", "The shares of the highest filled and the lowest empty state are means over any states that are degenerate with them. Those within 0.3 eV can differ, since a flatter band nearby can outweigh that state.", "The empty d shell of Ba is projected on for the shares, and not for the counts.", "The d shell of Ba is wide enough to take in part of the neighbours' states, so its weight in the filled states can be too high.", "These states are calculated without spin–orbit coupling, which would split Ba 5p, Br 4p and Rb 4p.", "The remaining notes are on the crystal's structure and ground state.", "The gap of a halide in r²SCAN+rVV10 is typically 25 to 35% too narrow, by our tests."], "caution": "Some of these results are doubtful; see the notes after them.", "values": {"filled_shells": {"Rb 4p": {"electrons_per_atom": 6.0, "centre_eV": -8.78, "lower_mark_eV": -8.8, "upper_mark_eV": -8.7}, "Ba 5p": {"electrons_per_atom": 6.0, "centre_eV": -10.78, "lower_mark_eV": -11.5, "upper_mark_eV": -10.6}, "Br 4p": {"electrons_per_atom": 5.8, "centre_eV": -0.63, "lower_mark_eV": -1.2, "upper_mark_eV": -0.1}}, "shares_within_0.3_eV_of_the_valence_band_top_percent": {"Br 4p": 97, "Ba 5d": 2, "the rest": 2}, "shares_within_0.3_eV_of_the_conduction_band_bottom_percent": {"Ba 5d": 14, "Br 4p": 2, "the rest": 84}, "shares_of_the_highest_filled_state_percent": {"Br 4p": 98, "Ba 5d": 1, "the rest": 1}, "shares_of_the_lowest_empty_state_percent": {"Ba 5d": 7, "the rest": 93}}, "structure": {"cell": {"a": 16.501, "b": 9.672, "c": 8.102, "beta": 111.22}, "sites": [["Rb", "4i", 0.2743, 0, 0.8493], ["Ba", "2a", 0, 0, 0], ["Ba", "4h", 0, 0.2608, 0.5], ["Br", "4i", 0.1081, 0, 0.4227], ["Br", "4i", 0.3841, 0, 0.5642], ["Br", "8j", 0.1188, 0.2226, 0.9067]], "relaxed_in": "r²SCAN+rVV10", "starting_structure": "a calculated one from the Alexandria database"}, "ground_state": {"method": "r²SCAN+rVV10", "program": "our DFT code", "energy_above_hull_meV_per_atom": 114, "magnetic_order": "none"}, "notes_on_the_results": {"notes": ["The highest energy at which Rb 4p holds most of the states is −8.72 eV, and the next band begins 7.20 eV above that. The highest energy at which Ba 5p holds most of the states is −10.52 eV, and the next band begins 1.70 eV above that.", "The rest of the states lies in shells that aren't named, such as most elements' outer s, or in no orbital, as between the atoms. At the conduction-band bottom it is so large that the named shells are a poor description. Most metals' empty p shells aren't projected on, so their neighbours' counts and shares take in part of that weight."]}, "run_times": {"this_property": ["Our DFT code, r²SCAN+rVV10 single point with density of states, 2 runs (13 atoms, 36 k-points, 392-point k-mesh for the density of states): 48 to 54 s each on 16 vCPUs (Intel Xeon).", "Of these, the runs added for the analysis of the shells (methods run: r²SCAN+rVV10) used 13 vCPU-minutes.", "Of these, the runs added for the analysis of the band edges (methods run: r²SCAN+rVV10) used 14 vCPU-minutes.", "A calculation may also rest on runs that weren't added for it."]}}